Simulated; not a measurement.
{"formula": "Be2SeS", "space_group": "P-4m2", "property": "infrared spectrum", "method": {"name": "r²SCAN, from the harmonic vibrations at Γ and the Born charges", "program": "dft", "known_error": "In our tests of r²SCAN on 200 measured infrared and Raman lines of 41 crystals, half of the frequencies were within 1.6% and nine in ten within 7%, soft ones worst, but no intensity was compared with a measurement."}, "notes": ["By symmetry, the optical modes are A1, seen in Raman spectra alone; and 2B2 + 3E, seen in both Raman and infrared spectra.", "Only a few kinds of bond are examined in naming a mode's motion, so it may also stretch others.", "The lines are at their harmonic, transverse frequencies. Stability away from Γ wasn't calculated. Intensities are areas, averaged over directions and for a mole of the formula as it's written. A relative one has the largest as 100, and is null where symmetry forbids the line. Brackets give the direction of the field that is absorbed. Only the main shares of the kinetic energy are given.", "The remaining notes are on the crystal's structure and ground state.", "The gap in r²SCAN is typically 20 to 30% too narrow, by our tests."], "caution": "The crystal's structure or ground state is in some doubt; see the notes after the results.", "structure": {"cell": {"a": 3.547, "c": 5.013}, "sites": [["Be", "2g", 0, 0.5, 0.2634], ["Se", "1a", 0, 0, 0], ["S", "1c", 0.5, 0.5, 0.5]], "relaxed_in": "r²SCAN", "starting_structure": "a calculated one, made by putting other elements into a structure from the Materials Project or the Crystallography Open Database and relaxing it with the learned potential PET-OMat"}, "values": {"infrared_active_lines": 5, "strongest_line_cm-1": 528, "its_intensity_km_per_mol": 1388, "total_intensity_km_per_mol": 2139, "highest_polar_longitudinal_frequency_cm-1": 624, "lines": [{"frequency_cm-1": 194, "symmetry": "E (⊥ c)", "relative_intensity": 0, "raman_active": true, "kinetic_energy": "S 53%, Se 31%, Be 16%"}, {"frequency_cm-1": 299, "symmetry": "B2 (∥ c)", "relative_intensity": 0, "raman_active": true, "kinetic_energy": "S 60%, Se 35%"}, {"frequency_cm-1": 470, "symmetry": "E (⊥ c)", "relative_intensity": 3, "raman_active": true, "kinetic_energy": "Be 86%", "motion": "stretches Be–S and Be–Se"}, {"frequency_cm-1": 528, "symmetry": "E (⊥ c)", "relative_intensity": 100, "raman_active": true, "kinetic_energy": "Be 84%", "motion": "stretches Be–Se and Be–S"}, {"frequency_cm-1": 530, "symmetry": "B2 (∥ c)", "relative_intensity": 51, "raman_active": true, "kinetic_energy": "Be 82%", "motion": "stretches Be–S and Be–Se"}, {"frequency_cm-1": 634, "symmetry": "A1", "relative_intensity": null, "raman_active": true, "kinetic_energy": "Be 100%", "motion": "stretches Be–Se and Be–S"}]}, "ground_state": {"method": "r²SCAN", "program": "dft", "energy_above_hull_meV_per_atom": 16, "magnetic_order": "none"}, "notes_on_the_results": {"notes": ["The Born charges, as means over directions and each element's atoms, are 1.65 for Be, −1.52 for Se and −1.78 for S.", "The remaining notes are on the crystal's structure and ground state.", "Another structure of this formula, one from Alexandria in space group I-42d, lies 6 meV per atom below the crystal."]}, "run_times": {"this_property": ["r²SCAN DFPT Γ-point phonons, permittivity and Born charges with their ground state (4 atoms, 150 k-points, further k-points of its own for the field's response): 19 s on 4 vCPUs (Intel Xeon 6975P-C)."]}}